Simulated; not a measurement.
{"formula": "Ca(OH)Cl", "space_group": "P6_3mc", "property": "point defect", "of": {"defect": "interstitial Ca"}, "method": {"name": "r²SCAN supercell at one k-point, searched from several starting structures in PBEsol, relaxed in VASP, given its energies by single points in our DFT code, corrected for its size, and set against HSE06's band edges", "program": "VASP 6.6.1 for the supercells' structures, with our DFT code for their energies, our DFT code for the band edges and the permittivity, and pydefect 0.10.1 for the correction", "known_error": "This sort of defect wasn't checked systematically, but donors' levels deeper than 0.1 eV were 0.4 eV from measured ones on average, and anion vacancies' 0.6 eV; formation energies were 0.5 eV off for Schottky and Frenkel pairs, nearly all in halides, and a like calculation of neutral oxygen vacancies was 0.8 eV off. All those tests but the oxygen vacancies' had VASP's energies for the supercells, and not our DFT code's. The cells weren't relaxed again in our DFT code, which would usually change the energies only slightly."}, "notes": ["Charges from +2 to −4 were calculated, in a supercell of 56 atoms whose images lie 10.2 Å apart. There, at one mean-value k-point, away from Γ, VASP relaxed 19 defect structures with PBEsol, and then, with r²SCAN, the best at each charge that the defect held. A relaxation stops, often at its first step in the second functional, once it is predicted to gain under 4 meV more in the first or 8 meV in the second, and that gain is counted. One that runs out of steps may have up to 50 meV left. The size correction (after Kumagai and Oba) uses a static permittivity of 6.2 to 7.0 by axis.", "The remaining notes are on the crystal's structure and ground state.", "The gap in r²SCAN is typically 20 to 30% too narrow, by our tests."], "caution": "Some of these results are doubtful; see the notes after them.", "structure": {"cell": {"a": 3.866, "c": 9.81}, "sites": [["Ca", "2b", "1/3", "2/3", 0], ["O", "2a", 0, 0, 0.0667], ["H", "2a", 0, 0, 0.1652], ["Cl", "2b", "1/3", "2/3", 0.3164]], "relaxed_in": "r²SCAN", "starting_structure": "a calculated one from the Materials Project"}, "values": {"host_band_gap_eV": 6.89, "stable_charges": [2, 0], "further_charges_may_be_stable": true, "transition_levels": [{"charges": "+2/0", "above_valence_band_eV": 4.39, "below_conduction_band_eV": 2.51}], "formation_energy_with_fermi_level_at_valence_band_top_eV": {"+2": -4.67, "0": 4.1}, "formation_energy_with_fermi_level_in_mid_gap_eV": 2.22, "growth_for_these_energies": {"favours_the_defect": "most", "chemical_potentials_from_elements_at_0_K_eV": {"Ca": -3.79}, "in_equilibrium_with": ["H₂ gas at 1000 K and 1 bar", "solid CaO from the Materials Project", "solid Ca₄OCl₆ from the Materials Project"]}, "opposite_growth": {"chemical_potentials_from_elements_at_0_K_eV": {"Ca": -6.08}, "in_equilibrium_with": ["Cl₂ gas at 1000 K and 1 bar", "O₂ gas at 1000 K and 1 bar", "solid CaCl₂·6H₂O from the Materials Project"], "adds_to_formation_energy_eV": 2.28}}, "ground_state": {"method": "r²SCAN", "program": "our DFT code", "energy_above_hull_meV_per_atom": 0, "magnetic_order": "none"}, "notes_on_the_results": {"notes": ["Aligned by the mean electrostatic potential, HSE06's valence-band top lies 0.62 eV below r²SCAN's, and its conduction-band bottom 0.17 eV above r²SCAN's, whose gap is 6.11 eV with the supercell's settings. Unless it is said below, a deep level stays put while those edges move, so its depth changes by that edge's shift.", "The formation energies and levels are from single points in our DFT code with r²SCAN, at the same k-point, on the structures that VASP relaxed: the perfect cell's and the defect's at charges of +2, +1, 0, −1, −2, −3 and −4. The elements' energies are our DFT code's too, as the chemical potentials are. The structures, the spins, the orbitals that decide which states count and the relaxation that follows a capture are VASP's. So are r²SCAN's own gap and band edges above.", "The level (+2/0) takes more than one electron at once (negative U), and there the charge +1 lies 1.38 eV higher.", "At a charge of +2, it has 3 O at 2.34 Å, 3 H at 2.49 Å and 3 Cl at 2.64 Å. At a charge of 0, it has 1 O at 2.07 Å, 1 H at 2.21 Å and 3 Cl at 2.58 to 2.65 Å, and one H atom has moved 2.1 Å away from it. At a charge of −1, with one unpaired electron and 54% of the atoms' spin on three Ca, it has 2 O at 2.25 Å, 1 H at 2.61 Å and 3 Cl at 2.62 to 2.71 Å, and 2 H atoms have moved 2.0 to 2.3 Å off their sites. At a charge of −2, it has 2 O at 2.26 to 2.31 Å, 3 Cl at 2.65 to 2.75 Å and 1 H at 2.67 Å, and 2 H atoms have moved 2.1 to 2.4 Å off their sites.", "From its element at 0 K, whatever else that would form, it costs 3.79 eV less.", "The following capture's numbers are only for information, and aren't settled, since the energy of one of its two charges isn't. At a charge of −1 the defect can capture a hole from the valence-band top, which frees 6.64 eV. The atoms then rearrange, by 13.0 amu^½ Å in mass-weighted distance, and give 2.27 eV to phonons, so the emission peaks at 4.37 eV. Of that relaxation, 0.42 eV is the correction for the cell's size, mostly for the ions' polarisation beyond it. The motion and its forces are only those within the cell. An atom moves by 1.5 Å or more, so that distance is too long if a like site lies nearer. By the forces that set off that motion, the phonons' mean energy is 29 meV, and so the Huang–Rhys factor is 79. That makes the band 0.60 eV wide at half its height in the cold, and 0.85 eV at 300 K. The two states' parabolas cross 2.1 eV up, which is the classical barrier to capture without light. Any error in HSE06's gap passes into these energies.", "At a charge of −2 and −4 at least one starting structure didn't settle, or rearranged the whole cell, and is left out. At a charge of −1 or −2 the defect has more electrons than its kind usually holds. The extra electrons may be trapped on the host's atoms beside it, and no run shows whether they would be lower if trapped far away.", "A charge more negative than 0 would be unusual for this defect, and isn't counted. Whether a charge more negative than 0 is stable isn't known, since that turns on an energy that this method can't give.", "These numbers aren't settled, and are only for information. With the Fermi level at the valence-band top, the formation energy came out at 10.74 eV at a charge of −1, 17.42 eV at −2, 24.92 eV at −3 and 33.19 eV at −4. Counted from the valence-band top, the runs put the level (0/−1) at 6.64 eV and the level (−1/−2) at 6.68 eV.", "With the Fermi level at the valence-band top, the formation energy is 1.10 eV at a charge of +1. By these runs that charge is never stable.", "Cl₂, H₂ and O₂ are taken as no richer than at 1000 K and 1 bar, and all else is at 0 K. With the Fermi level less than 2.34 eV above the valence-band top its energy is below zero, so it would form until it had pushed the Fermi level back.", "Only its likeliest places were calculated, so a lower one may have been missed. At a charge of 0 it has pushed one H so far that it may have taken that atom's site, and left that atom as the interstitial. The two may then cost less apart. Only the nearest neighbours are listed, so longer bonds may be left out. HSE06 often makes so wide a gap too narrow, by a few tenths of an eV or, in the widest, by over 2 eV, so levels may lie further from one edge or both than is given, and one just inside the true gap may be missed. The edges' error also passes into the formation energies of charged states, and of those with a shallow or localised carrier."]}, "run_times": {"this_property": ["Our DFT code, r²SCAN single point (8 atoms, 108 k-points): 7 s on 4 vCPUs (Intel Xeon).", "Our DFT code, HSE06 single point with band energies (8 atoms, 50 k-points, bands at 1 k-point): 7 s on 16 vCPUs (AMD EPYC).", "Our DFT code, r²SCAN single point with band energies (8 atoms, 192 k-points, bands at 4 k-points): 8 s on 4 vCPUs (Intel Xeon).", "Our DFT code, r²SCAN DFPT Γ-point phonons, permittivity and Born charges with their ground state (8 atoms, 108 k-points, further k-points of its own for the field's response): 23 s on 4 vCPUs (AMD EPYC).", "pydefect, finite-size charge corrections, 23 runs: 1 to 3 s each on 4 vCPUs, summing to 34 s.", "Our DFT code, r²SCAN single point, 8 runs (1 k-point): from 16 s (56 atoms) to 45 s (57 atoms, spin-polarised, charged cell) on 4 vCPUs (Intel Xeon), summing to 3.7 min.", "Its runs, timed or not, include those on the perfect crystal, and any on an element, but not those behind its hull of competing phases."]}}